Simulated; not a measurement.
{"formula": "Ni2Pd3", "space_group": "C2/c", "property": "magnetic ground state among collinear orders", "method": {"name": "r²SCAN", "program": "dft", "known_error": "On metals of V to Ni other than oxides and halides in our tests, it told rightly whether a magnet has a net moment or is an antiferromagnet in 82 of 96, made strong magnets' net moments 14% too large on average, and gave moments to 13 of 22 that have no magnetic order. Its competing phases and elements may have used one too. Put on one zero, their energies agreed within 0.13 meV per atom in nine of ten, but about one magnetic run in fifty ended in another state."}, "notes": ["The moments are spins alone, and a site's is that within a sphere whose radius is about 0.4 of its atom's shortest bond.", "A label such as Ni1 counts that element's sites, in the structure's order.", "Moments that are too large can reverse the polarisation's sign, as they do in iron.", "In our tests r²SCAN made most magnetic metals' net moments too large, a few by over half. A weak moment can be several times too large, and even a large one may not be real."], "caution": "Some of these results are doubtful; see the notes after them.", "values": {"magnetic_order": "ferromagnetic", "kind_of_order_is_decided_in_this_method": true, "net_moment_μB_per_formula_unit": 2.74, "magnetisation_T": 0.47, "site_moments_μB": {"Ni1": 1.05, "Ni2": 1.07, "Pd1": 0.27, "Pd2": 0.28, "Pd3": 0.28}, "spin_polarisation_at_fermi_level_percent": -74, "list_of_orders": [{"order": "parallel spins", "energy_meV_per_magnetic_atom": 0}, {"order": "spins opposed in none of the Ni1–Ni2 pairs at 2.65 Å, none of the Ni1–Ni1 pairs at 2.71 Å, all of the Ni2–Ni2 pairs at 3.77 Å and all of the Ni1–Ni2 pairs at 5.33 Å", "energy_meV_per_magnetic_atom": 37}, {"order": "spins opposed in none of the Ni1–Ni2 pairs at 2.65 Å, all of the Ni1–Ni1 pairs at 2.71 Å, none of the Ni2–Ni2 pairs at 3.77 Å and all of the Ni1–Ni2 pairs at 5.33 Å", "energy_meV_per_magnetic_atom": 59}, {"order": "spins opposed in all of the Ni1–Ni2 pairs at 2.65 Å, none of the Ni1–Ni1 pairs at 2.71 Å, none of the Ni2–Ni2 pairs at 3.77 Å and all of the Ni1–Ni2 pairs at 5.33 Å", "energy_meV_per_magnetic_atom": 75}]}, "structure": {"cell": {"a": 4.634, "b": 13.244, "c": 4.672, "beta": 110.18}, "sites": [["Ni", "4e", 0, 0.0521, 0.25], ["Ni", "4e", 0, 0.6493, 0.25], ["Pd", "4e", 0, 0.2456, 0.25], ["Pd", "4e", 0, 0.454, 0.25], ["Pd", "4e", 0, 0.8562, 0.25]], "relaxed_in": "r²SCAN", "starting_structure": "a calculated one from the Alexandria database"}, "ground_state": {"method": "r²SCAN", "program": "dft", "energy_above_hull_meV_per_atom": 47}, "notes_on_the_results": {"notes": ["By their coarse meshes of k-points, the list's energies can be several meV off.", "The polarisation is averaged over about 0.1 eV, and is negative since it favours the minority spin.", "This is the lowest state found from 21 collinear starts. The list's distances and energies, per Ni, are from rougher runs with fewer k-points, on the structure relaxed from parallel spins. With the two compared states relaxed and with the full k-points, the best other state lies 34 meV per Ni higher. The list leaves out further states, from +67 up."]}}